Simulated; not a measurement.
{"material": "monolayer MoS₂ on HfSiS", "family": "contacts to monolayer semiconductors", "design": {"channel": "MoS2", "contact": "HfSiS", "face": null}, "system": "monolayer MoS₂ on HfSiS", "channel": "MoS₂", "contact": "HfSiS", "contact_structure": "ZrSiS type", "contact_face": "(001)", "method": "One unstrained sheet on a slab of the contact, relaxed in r²SCAN+rVV10 by our DFT code, with 0.1 eV of Gaussian smearing, from a structure that the learned potential PET-MAD had chosen and relaxed. The free sheet's HSE06 band edges, with spin–orbit shifts from r²SCAN in VASP, are placed by the electrostatic potential at the sheet's innermost atoms. The values are the cells' weighted mean.", "check_against_measurements": {"summary": "Against published spectra of 18 monolayers on clean conductors (such as those of Bruix et al.), hole barriers were 0.20 eV off (root mean square, and 0.64 at worst), and the change from one channel to another 0.13 eV off, while three monolayer transistors' electron barriers (Xing et al. and Liu et al.) were 0.16 to 0.63 eV under the calculated ones. The change from one contact to another is much less sure: in those spectra it was 0.23 eV off, no better than predicting no change (0.20), and in devices, mostly of thicker flakes that were calculated as one sheet, it was 0.34 eV off against 0.42, a gain that rests on one laboratory's series, with only 5 of 14 large calculated changes measured at half their size or more. One more measured contact gave no result, as its relaxation didn't settle. A later comparison, with one spectrum each of MoSSe, WSSe, PtTe₂, phosphorene, arsenene and PbI₂ (such as that of Sakano et al.), was worse: their hole barriers were 0.38 eV off (0.73 for phosphorene), and a change of channel 0.41 eV, against 0.73 for predicting none. Beyond those, only the dichalcogenides of Mo and W, PtSe₂, InSe and GaSe were compared. The other properties, the metallic compounds and most of the other contacts weren't.", "properties": {"electron barrier": {"bar": "missed, with an error of 0.23 eV in a change of contact in spectra, against 0.20 for predicting no change, though it met the bar in devices and, over all the spectra, for a change of channel", "least_change_taken_as_resolved": "0.45 eV"}, "hole barrier": {"bar": "missed, with an error of 0.23 eV in a change of contact in spectra, against 0.20 for predicting no change, though it met the bar in devices and, over all the spectra, for a change of channel", "least_change_taken_as_resolved": "0.45 eV"}}, "failed": {"a barrier's change between two contacts, against spectra": "an error in a change of 0.23 eV, against a bar of 0.40 and 0.20 for predicting no change, though it beat that against devices"}}, "limits": "This is an ideal, clean and static contact to an undoped sheet, unlike a metal that is evaporated straight onto one. The free sheet's edges are moved rigidly, which leaves out the contact's screening of the gap and the mixing of their states. Barriers read from transistors can be far lower. Only pure Fe, Co and Ni have spin, and no charge density wave is looked for, though a contact's free top layer can relax into one. The sheet can shift one thin slab's work function by up to about 0.3 eV.", "definitions": "The electron barrier is the sheet's conduction edge less the Fermi level, and the hole barrier the Fermi level less its valence edge. The spacing is between the two facing planes of atoms. The work of separation parts the two without letting either relax.", "free_sheet": {"structure": "2H", "lattice_A": [3.172, 3.172], "ionisation_energy_eV": 6.305, "electron_affinity_eV": 4.228}, "values": {"electron_barrier_eV": 0.677, "hole_barrier_eV": 1.401, "work_function_of_slab_underside_eV": 4.785, "vacuum_level_change_on_adding_sheet_eV": 0.126, "rigid_work_of_separation_J_per_m2": 0.298, "spacing_between_outer_planes_A": 3.301}, "cells": [{"contact_thickness": "2 layers", "contact_strains": [0.028, -0.0046], "area_A2": 139.44, "weight": 1, "values": {"electron_barrier_eV": 0.677, "hole_barrier_eV": 1.401, "work_function_of_slab_underside_eV": 4.785, "vacuum_level_change_on_adding_sheet_eV": 0.126, "rigid_work_of_separation_J_per_m2": 0.298, "spacing_between_outer_planes_A": 3.301}, "largest_force_eV_per_A": 0.017, "structure_from_learned_potential": {"cell_A": [[-3.172, 10.989, 0.0], [-12.689, 0.0, 0.0], [0.0, 0.0, 34.544]], "symbols": ["Mo", "S", "S", "Mo", "S", "S", "Mo", "S", "S", "Mo", "S", "S", "Mo", "S", "S", "Mo", "S", "S", "Mo", "S", "S", "Mo", "S", "S", "Mo", "S", "S", "Mo", "S", "S", "Mo", "S", "S", "Mo", "S", "S", "Mo", "S", "S", "Mo", "S", "S", "Mo", "S", "S", "Mo", "S", "S", "S", "S", "S", "S", "S", "S", "S", "S", "S", "S", "S", "Hf", "Hf", "Hf", "Hf", "Hf", "Hf", "Hf", "Hf", "Hf", "Hf", "Hf", "Si", "Si", "Si", "Si", "Si", "Si", "Si", "Si", "Si", "Si", "Si", "Si", "Si", "Si", "Si", "Si", "Si", "Si", "Si", "Si", "Si", "Si", "Hf", "Hf", "Hf", "Hf", "Hf", "Hf", "Hf", "Hf", "Hf", "Hf", "Hf", "S", "S", "S", "S", "S", "S", "S", "S", "S", "S", "S", "S", "S", "S", "S", "S", "S", "S", "S", "S", "S", "S", "Hf", "Hf", "Hf", "Hf", "Hf", "Hf", "Hf", "Hf", "Hf", "Hf", "Hf", "Si", "Si", "Si", "Si", "Si", "Si", "Si", "Si", "Si", "Si", "Si", "Si", "Si", "Si", "Si", "Si", "Si", "Si", "Si", "Si", "Si", "Si", "Hf", "Hf", "Hf", "Hf", "Hf", "Hf", "Hf", "Hf", "Hf", "Hf", "Hf", "S", "S", "S", "S", "S", "S", "S", "S", "S", "S", "S"], "positions_A": [[-16.338, 6.748, 25.929], [-16.341, 8.578, 27.487], [-16.335, 8.584, 24.369], [-17.926, 9.496, 25.934], [-17.921, 11.327, 27.49], [-17.933, 11.332, 24.372], [-19.513, 12.244, 25.945], [-19.5, 14.077, 27.499], [-19.528, 14.078, 24.384], [-21.099, 14.99, 25.96], [-21.081, 16.827, 27.51], [-21.119, 16.82, 24.4], [-13.165, 6.754, 25.954], [-13.181, 8.582, 27.516], [-13.144, 8.594, 24.408], [-14.751, 9.499, 25.943], [-14.767, 11.326, 27.506], [-14.729, 11.338, 24.396], [-16.338, 12.244, 25.934], [-16.351, 14.072, 27.497], [-16.318, 14.081, 24.384], [-17.924, 14.99, 25.93], [-17.933, 16.819, 27.49], [-17.911, 16.826, 24.373], [-9.992, 6.751, 25.986], [-9.996, 8.584, 27.544], [-9.993, 8.58, 24.427], [-11.578, 9.501, 25.98], [-11.587, 11.331, 27.541], [-11.576, 11.335, 24.425], [-13.165, 12.249, 25.973], [-13.177, 14.078, 27.535], [-13.157, 14.089, 24.423], [-14.752, 14.997, 25.964], [-14.766, 16.825, 27.527], [-14.736, 16.838, 24.418], [-6.824, 6.747, 25.974], [-6.804, 8.586, 27.521], [-6.844, 8.571, 24.415], [-8.41, 9.492, 25.984], [-8.392, 11.333, 27.531], [-8.425, 11.314, 24.425], [-9.995, 12.24, 25.988], [-9.984, 14.079, 27.538], [-10.003, 14.062, 24.429], [-11.58, 14.99, 25.988], [-11.576, 16.826, 27.543], [-11.583, 16.814, 24.429], [-6.052, 8.993, 21.076], [-4.032, 5.991, 21.084], [-2.017, 2.994, 21.087], [-0.001, -0.004, 21.081], [-10.955, 9.986, 21.092], [-8.941, 7.0, 21.09], [-6.922, 4.008, 21.079], [-4.901, 1.01, 21.074], [-13.844, 7.984, 21.077], [-11.822, 4.98, 21.078], [-9.801, 1.984, 21.085], [-6.486, 6.494, 20.126], [-4.466, 3.496, 20.126], [-2.448, 0.499, 20.128], [-3.602, 8.489, 20.13], [-11.387, 7.49, 20.127], [-9.369, 4.493, 20.126], [-7.352, 1.497, 20.125], [-8.506, 9.49, 20.126], [-1.583, 5.491, 20.129], [-12.253, 2.494, 20.126], [-13.406, 10.486, 20.127], [-5.046, 7.493, 18.005], [-3.027, 4.496, 18.004], [-1.009, 1.499, 18.004], [-14.852, 9.491, 18.005], [-9.949, 8.492, 18.005], [-7.93, 5.496, 18.004], [-5.912, 2.499, 18.004], [-7.065, 10.491, 18.004], [-12.833, 6.493, 18.005], [-10.814, 3.496, 18.004], [-8.795, 0.499, 18.004], [-7.499, 7.992, 18.014], [-5.48, 4.995, 18.014], [-3.461, 1.998, 18.013], [-4.615, 9.989, 18.014], [-12.401, 8.989, 18.015], [-10.383, 5.993, 18.015], [-8.364, 2.996, 18.014], [-6.346, -0.001, 18.014], [-2.596, 6.992, 18.014], [-13.267, 3.994, 18.014], [-11.248, 0.997, 18.014], [-6.056, 8.991, 15.884], [-4.037, 5.994, 15.884], [-2.019, 2.997, 15.884], [0.0, 0.0, 15.884], [-10.959, 9.99, 15.884], [-8.94, 6.993, 15.884], [-6.921, 3.996, 15.884], [-4.903, 0.999, 15.884], [-13.843, 7.992, 15.884], [-11.824, 4.995, 15.884], [-9.805, 1.998, 15.884], [-6.489, 6.494, 15.005], [-4.47, 3.496, 15.005], [-2.451, 0.5, 15.005], [-3.605, 8.492, 15.005], [-11.391, 7.493, 15.005], [-9.373, 4.496, 15.005], [-7.354, 1.498, 15.005], [-8.508, 9.491, 15.005], [-1.586, 5.495, 15.005], [-12.257, 2.498, 15.005], [-13.41, 10.49, 15.005], [-6.056, 8.991, 13.087], [-4.037, 5.994, 13.087], [-2.019, 2.997, 13.087], [0.0, 0.0, 13.087], [-10.959, 9.99, 13.087], [-8.94, 6.993, 13.087], [-6.921, 3.996, 13.087], [-4.903, 0.999, 13.087], [-13.843, 7.992, 13.087], [-11.824, 4.995, 13.087], [-9.805, 1.998, 13.087], [-6.489, 6.494, 12.209], [-4.47, 3.496, 12.209], [-2.451, 0.5, 12.209], [-3.605, 8.492, 12.209], [-11.391, 7.493, 12.209], [-9.373, 4.496, 12.209], [-7.354, 1.498, 12.209], [-8.508, 9.491, 12.209], [-1.586, 5.495, 12.209], [-12.257, 2.498, 12.209], [-13.41, 10.49, 12.209], [-5.047, 7.493, 10.081], [-3.028, 4.496, 10.081], [-1.009, 1.498, 10.081], [-14.852, 9.491, 10.081], [-9.95, 8.492, 10.081], [-7.931, 5.495, 10.081], [-5.912, 2.498, 10.081], [-7.066, 10.49, 10.081], [-12.833, 6.494, 10.081], [-10.815, 3.496, 10.081], [-8.796, 0.5, 10.081], [-7.498, 7.992, 10.081], [-5.479, 4.995, 10.081], [-3.461, 1.998, 10.081], [-4.614, 9.99, 10.081], [-12.401, 8.991, 10.081], [-10.382, 5.994, 10.081], [-8.363, 2.997, 10.081], [-6.345, 0.0, 10.081], [-2.596, 6.993, 10.081], [-13.266, 3.996, 10.081], [-11.247, 0.999, 10.081], [-6.056, 8.991, 7.964], [-4.037, 5.994, 7.964], [-2.019, 2.997, 7.964], [0.0, 0.0, 7.964], [-10.959, 9.99, 7.964], [-8.94, 6.993, 7.964], [-6.921, 3.996, 7.964], [-4.903, 0.999, 7.964], [-13.843, 7.992, 7.964], [-11.824, 4.995, 7.964], [-9.805, 1.998, 7.964], [-6.489, 6.494, 7.0], [-4.47, 3.496, 7.0], [-2.451, 0.5, 7.0], [-3.605, 8.492, 7.0], [-11.391, 7.493, 7.0], [-9.373, 4.496, 7.0], [-7.354, 1.498, 7.0], [-8.508, 9.491, 7.0], [-1.586, 5.495, 7.0], [-12.257, 2.498, 7.0], [-13.41, 10.49, 7.0]]}, "structure_after_dft": {"cell_A": [[-3.172, 10.989, 0.0], [-12.689, 0.0, 0.0], [0.0, 0.0, 34.544]], "symbols": ["Mo", "S", "S", "Mo", "S", "S", "Mo", "S", "S", "Mo", "S", "S", "Mo", "S", "S", "Mo", "S", "S", "Mo", "S", "S", "Mo", "S", "S", "Mo", "S", "S", "Mo", "S", "S", "Mo", "S", "S", "Mo", "S", "S", "Mo", "S", "S", "Mo", "S", "S", "Mo", "S", "S", "Mo", "S", "S", "S", "S", "S", "S", "S", "S", "S", "S", "S", "S", "S", "Hf", "Hf", "Hf", "Hf", "Hf", "Hf", "Hf", "Hf", "Hf", "Hf", "Hf", "Si", "Si", "Si", "Si", "Si", "Si", "Si", "Si", "Si", "Si", "Si", "Si", "Si", "Si", "Si", "Si", "Si", "Si", "Si", "Si", "Si", "Si", "Hf", "Hf", "Hf", "Hf", "Hf", "Hf", "Hf", "Hf", "Hf", "Hf", "Hf", "S", "S", "S", "S", "S", "S", "S", "S", "S", "S", "S", "S", "S", "S", "S", "S", "S", "S", "S", "S", "S", "S", "Hf", "Hf", "Hf", "Hf", "Hf", "Hf", "Hf", "Hf", "Hf", "Hf", "Hf", "Si", "Si", "Si", "Si", "Si", "Si", "Si", "Si", "Si", "Si", "Si", "Si", "Si", "Si", "Si", "Si", "Si", "Si", "Si", "Si", "Si", "Si", "Hf", "Hf", "Hf", "Hf", "Hf", "Hf", "Hf", "Hf", "Hf", "Hf", "Hf", "S", "S", "S", "S", "S", "S", "S", "S", "S", "S", "S"], "positions_A": [[-16.339, 6.748, 25.923], [-16.339, 8.578, 27.48], [-16.338, 8.584, 24.362], [-17.926, 9.496, 25.93], [-17.918, 11.328, 27.483], [-17.934, 11.329, 24.366], [-19.512, 12.243, 25.942], [-19.497, 14.077, 27.493], [-19.53, 14.075, 24.379], [-21.098, 14.99, 25.958], [-21.078, 16.826, 27.507], [-21.122, 16.818, 24.397], [-13.166, 6.755, 25.949], [-13.183, 8.582, 27.512], [-13.142, 8.595, 24.405], [-14.751, 9.5, 25.937], [-14.768, 11.326, 27.5], [-14.727, 11.339, 24.391], [-16.336, 12.245, 25.926], [-16.351, 14.071, 27.488], [-16.318, 14.083, 24.376], [-17.924, 14.991, 25.921], [-17.932, 16.818, 27.481], [-17.913, 16.827, 24.366], [-9.991, 6.752, 25.987], [-9.996, 8.583, 27.544], [-9.992, 8.58, 24.428], [-11.578, 9.502, 25.981], [-11.588, 11.332, 27.54], [-11.575, 11.335, 24.425], [-13.165, 12.251, 25.972], [-13.179, 14.08, 27.533], [-13.155, 14.089, 24.421], [-14.752, 14.999, 25.961], [-14.768, 16.826, 27.523], [-14.734, 16.838, 24.415], [-6.823, 6.747, 25.975], [-6.801, 8.586, 27.521], [-6.847, 8.57, 24.415], [-8.409, 9.494, 25.986], [-8.389, 11.333, 27.532], [-8.428, 11.313, 24.426], [-9.993, 12.242, 25.991], [-9.981, 14.079, 27.539], [-10.005, 14.06, 24.43], [-11.578, 14.991, 25.99], [-11.574, 16.825, 27.543], [-11.584, 16.813, 24.43], [-6.051, 8.999, 21.096], [-4.032, 5.997, 21.101], [-2.019, 2.999, 21.104], [-0.004, -0.002, 21.101], [-10.957, 9.985, 21.109], [-8.943, 7.004, 21.107], [-6.924, 4.015, 21.1], [-4.901, 1.015, 21.095], [-13.845, 7.981, 21.095], [-11.822, 4.976, 21.096], [-9.801, 1.98, 21.103], [-6.489, 6.498, 20.13], [-4.469, 3.502, 20.132], [-2.45, 0.503, 20.135], [-3.604, 8.491, 20.136], [-11.39, 7.492, 20.131], [-9.372, 4.495, 20.131], [-7.354, 1.499, 20.13], [-8.508, 9.493, 20.13], [-1.586, 5.491, 20.134], [-12.256, 2.494, 20.132], [-13.408, 10.487, 20.131], [-5.046, 7.494, 18.011], [-3.027, 4.496, 18.01], [-1.009, 1.498, 18.011], [-14.852, 9.49, 18.011], [-9.949, 8.492, 18.011], [-7.931, 5.496, 18.011], [-5.912, 2.5, 18.011], [-7.065, 10.492, 18.011], [-12.833, 6.492, 18.011], [-10.814, 3.495, 18.011], [-8.795, 0.499, 18.011], [-7.498, 7.994, 18.02], [-5.479, 4.997, 18.02], [-3.46, 2.0, 18.02], [-4.614, 9.991, 18.02], [-12.401, 8.99, 18.02], [-10.382, 5.994, 18.021], [-8.363, 2.997, 18.021], [-6.344, 0.001, 18.02], [-2.595, 6.993, 18.02], [-13.266, 3.995, 18.02], [-11.247, 0.998, 18.02], [-6.056, 8.991, 15.871], [-4.037, 5.994, 15.871], [-2.019, 2.997, 15.871], [0.0, 0.0, 15.871], [-10.959, 9.99, 15.871], [-8.94, 6.993, 15.871], [-6.921, 3.996, 15.871], [-4.903, 0.999, 15.871], [-13.843, 7.992, 15.871], [-11.824, 4.995, 15.871], [-9.805, 1.998, 15.871], [-6.489, 6.494, 15.002], [-4.47, 3.496, 15.002], [-2.451, 0.5, 15.002], [-3.605, 8.492, 15.002], [-11.391, 7.493, 15.002], [-9.373, 4.496, 15.002], [-7.354, 1.498, 15.002], [-8.508, 9.491, 15.002], [-1.586, 5.495, 15.002], [-12.257, 2.498, 15.002], [-13.41, 10.49, 15.002], [-6.056, 8.991, 13.096], [-4.037, 5.994, 13.096], [-2.019, 2.997, 13.096], [0.0, 0.0, 13.096], [-10.959, 9.99, 13.096], [-8.94, 6.993, 13.096], [-6.921, 3.996, 13.096], [-4.903, 0.999, 13.096], [-13.843, 7.992, 13.096], [-11.824, 4.995, 13.096], [-9.805, 1.998, 13.096], [-6.489, 6.494, 12.227], [-4.47, 3.496, 12.227], [-2.451, 0.5, 12.227], [-3.605, 8.492, 12.227], [-11.391, 7.493, 12.227], [-9.373, 4.496, 12.227], [-7.354, 1.498, 12.227], [-8.508, 9.491, 12.227], [-1.586, 5.495, 12.227], [-12.257, 2.498, 12.227], [-13.41, 10.49, 12.227], [-5.047, 7.493, 10.083], [-3.028, 4.496, 10.083], [-1.009, 1.498, 10.083], [-14.852, 9.491, 10.083], [-9.95, 8.492, 10.083], [-7.931, 5.495, 10.083], [-5.912, 2.498, 10.083], [-7.066, 10.49, 10.083], [-12.833, 6.494, 10.083], [-10.815, 3.496, 10.083], [-8.796, 0.5, 10.083], [-7.498, 7.992, 10.083], [-5.479, 4.995, 10.083], [-3.461, 1.998, 10.083], [-4.614, 9.99, 10.083], [-12.401, 8.991, 10.083], [-10.382, 5.994, 10.083], [-8.363, 2.997, 10.083], [-6.345, 0.0, 10.083], [-2.596, 6.993, 10.083], [-13.266, 3.996, 10.083], [-11.247, 0.999, 10.083], [-6.056, 8.991, 7.966], [-4.037, 5.994, 7.966], [-2.019, 2.997, 7.966], [0.0, 0.0, 7.966], [-10.959, 9.99, 7.966], [-8.94, 6.993, 7.966], [-6.921, 3.996, 7.966], [-4.903, 0.999, 7.966], [-13.843, 7.992, 7.966], [-11.824, 4.995, 7.966], [-9.805, 1.998, 7.966], [-6.489, 6.494, 6.987], [-4.47, 3.496, 6.987], [-2.451, 0.5, 6.987], [-3.605, 8.492, 6.987], [-11.391, 7.493, 6.987], [-9.373, 4.496, 6.987], [-7.354, 1.498, 6.987], [-8.508, 9.491, 6.987], [-1.586, 5.495, 6.987], [-12.257, 2.498, 6.987], [-13.41, 10.49, 6.987]]}}], "run_times": ["starting structure from the learned potential PET-MAD (180 atoms): 63 s on 16 vCPUs (AMD EPYC).", "r²SCAN+rVV10 relaxation in our DFT code (180 atoms): 527 s on 60 vCPUs (AMD EPYC).", "r²SCAN+rVV10 single point in our DFT code (180 atoms): 370 s on 60 vCPUs (AMD EPYC).", "r²SCAN+rVV10 single points on the whole and its two parts in our DFT code (180 atoms): 357 s on 60 vCPUs (AMD EPYC)."]}